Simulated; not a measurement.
{"formula": "Cu2InGaS4", "space_group": "I-4", "property": "surface energy and band edges", "of": {"face": "(1 0 1)", "terminations": ["Cu, with S at 0.50 Å and Cu at 1.21 Å beneath it as cut", "S, with Ga at 0.70 Å beneath it as cut"]}, "method": {"name": "r²SCAN on a slab, with HSE06 for the band edges that are marked so", "program": "dft", "known_error": "In our tests on ten faces, ionisation energies were on average 0.4 eV off in HSE06 and 0.8 in r²SCAN, and up to 1.1 and 1.7 too low (MgO), and seven faces' affinities 0.3 and 0.4 eV off on average, and up to 0.9 and 1.2; the surface energy is untested."}, "notes": ["The cut breaks 9.1 Cu–S (2.30 to 2.32 Å) and 3.0 Ga–S (2.30 Å) bonds per nm², for the two new faces together.", "The slab's two sides differ, so its energy and stress are their means, and any pair of numbers is in the order of the terminations.", "The slab is bare and stoichiometric. A learned potential (PET-OMat) chose its cut and starting positions, from which r²SCAN relaxed it, with its middle held. A reconstruction may have been missed.", "The remaining notes are on the crystal's structure and ground state.", "r²SCAN puts Cu's and Ag's filled d levels too high, so such a compound's gap is typically 0.6 to 1.1 eV too narrow, and can close."], "caution": "Some of these results are doubtful; see the notes after them.", "values": {"mean_surface_energy_J_per_m2": 0.53, "ionisation_energy_eV": [5.29, 5.4], "electron_affinity_eV": [4.5, 4.61], "ionisation_energy_hse06_eV": [5.94, 6.02], "electron_affinity_hse06_eV": [4.26, 4.35], "mean_tensile_surface_stress_averaged_over_directions_N_per_m": 0.0, "outer_atoms_move_out_from_slab_middle_A": [{"Cu": -0.84}, {"S": -0.07}]}, "structure": {"cell": {"a": 5.416, "c": 10.839}, "sites": [["Cu", "2a", 0, 0, 0], ["Cu", "2c", 0, 0.5, 0.25], ["In", "2b", 0, 0, 0.5], ["Ga", "2d", 0, 0.5, 0.75], ["S", "8g", 0.2342, 0.2363, 0.8685]], "relaxed_in": "r²SCAN", "starting_structure": "a calculated one from the Open Quantum Materials Database", "slab": {"atoms": 40, "thickness_A": 24.2, "surface_cell": {"a": 5.42, "b": 6.64, "gamma": 114.1}}}, "ground_state": {"method": "r²SCAN", "program": "dft", "energy_above_hull_meV_per_atom": 4, "magnetic_order": "none"}, "notes_on_the_results": {"notes": ["Relaxing moves Cu atoms by up to 1.0 Å, so the values are of a face that has rearranged, and may no longer end as it was cut.", "Another cut of this face gives 0.55 J/m², as the mean of its two sides."]}, "run_times": {"this_property": ["The learned potential PET-OMat, first guess at the structure, which DFT may not use (8 atoms): 9 s on 4 vCPUs (AMD EPYC).", "The learned potential PET-OMat, screening and relaxations of candidate slabs, 4 runs (at most 128 atoms): from 41 s (1 face) to 8.4 min (14 faces) on 16 vCPUs (AMD EPYC), summing to 12 min.", "r²SCAN single point, 18 runs: from 20 s (24 atoms, 30 k-points, cell with vacuum) to 4.4 min (48 atoms, 72 k-points, cell with vacuum) on 16 vCPUs (AMD EPYC), summing to 22 min.", "r²SCAN single point, 7 runs: from 17 s (8 atoms, 225 k-points) to 33 s (24 atoms, 9 k-points, cell with vacuum) on 4 vCPUs (AMD EPYC), summing to 3.1 min.", "r²SCAN relaxation in a fixed cell, 8 runs (cell with vacuum): from 33 s (24 atoms, 20 k-points, 5 steps) to 90 s (72 atoms, 10 k-points, 5 steps) on 16 vCPUs (AMD EPYC), summing to 7.0 min.", "r²SCAN single point with band energies, 4 runs (cell with vacuum): from 66 s (40 atoms, 25 k-points, bands at 20 k-points) to 3.3 min (72 atoms, 12 k-points, bands at 22 k-points) on 16 vCPUs (AMD EPYC), summing to 7.1 min.", "r²SCAN single point with band energies, 2 runs (8 atoms, bands at 1 k-point): 9 s (5×5×5 k-mesh) and 12 s (128 k-points) on 4 vCPUs (AMD EPYC).", "HSE06 single point (8 atoms, 5×5×5 k-mesh): 19 s on 16 vCPUs (AMD EPYC).", "HSE06 single point, 4 runs (cell with vacuum): from 7.3 min (24 atoms, 9 k-points) to 39 min (48 atoms, 6 k-points) on 16 vCPUs (AMD EPYC), summing to 64 min.", "Together these used 30 vCPU-hours.", "These runs were for 5 cuts of its faces together."]}}